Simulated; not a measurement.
{"formula": "SnNb3S6", "space_group": "P6_322", "property": "surface energy and work function", "of": {"face": "(0 0 0 1)", "termination": "half a plane of Sn, with 3 S at 2.07 Å beneath it as cut"}, "method": {"name": "r²SCAN on a slab", "program": "dft", "known_error": "In our r²SCAN tests, work functions were 0.2 eV too low on average and up to 0.7 (37 faces of 16 crystals), and five elements' mean surface energies within 21% of measurement; compounds' are untested."}, "notes": ["The surface stress is rough: in our test on one face of a metal, it went from 0.8 to 1.9 N/m with the mesh and the thickness.", "The cut leaves half of one plane on each side, and a face that ends in a whole plane can have very different values.", "The cut breaks 10.2 Sn–S (2.84 Å) bonds per nm², for the two new faces together.", "The slab is bare and stoichiometric. A learned potential (PET-OMat) chose its cut and starting positions, from which r²SCAN relaxed it. A reconstruction may have been missed, and no other thickness was tried.", "The values leave out spin–orbit coupling."], "caution": "Some of these results are doubtful; see the notes after them.", "values": {"surface_energy_J_per_m2": 0.18, "work_function_eV": 4.4, "tensile_surface_stress_averaged_over_directions_N_per_m": -0.1, "outer_atoms_move_out_from_slab_middle_A": {"Sn": -0.42}}, "structure": {"cell": {"a": 5.827, "c": 14.481}, "sites": [["Sn", "2c", "1/3", "2/3", 0.25], ["Nb", "2a", 0, 0, 0], ["Nb", "4f", "1/3", "2/3", 0.5012], ["S", "12i", -0.0003, 0.3325, 0.6072]], "relaxed_in": "r²SCAN", "starting_structure": "a calculated one from the Materials Project", "slab": {"atoms": 40, "thickness_A": 14.5, "surface_cell": {"a": 5.83, "b": 10.09, "gamma": 90.0}}}, "ground_state": {"method": "r²SCAN", "program": "dft", "energy_above_hull_meV_per_atom": 0, "magnetic_order": "none"}, "notes_on_the_results": {"notes": ["The atoms of so soft a crystal can stay where the learned potential left them, with forces under the limit, so the outer atoms' moves are unsure."]}, "run_times": {"this_property": ["The learned potential PET-OMat, first guess at the structure, which DFT may not use (20 atoms): 11 s on 4 vCPUs (AMD EPYC).", "The learned potential PET-OMat, screening and relaxations of candidate slabs, 2 runs: 4.7 min (at most 112 atoms, 12 faces) and 5.7 min (at most 200 atoms, 2 faces) on 16 vCPUs (AMD EPYC).", "r²SCAN relaxation in a fixed cell (40 atoms, 28 k-points, cell with vacuum, 5 steps): 60 s on 16 vCPUs (AMD EPYC).", "r²SCAN single point, 2 runs (40 atoms): 79 s (300 k-points) and 81 s (60 k-points, cell with vacuum) on 16 vCPUs (AMD EPYC).", "Together these used 3.8 vCPU-hours."]}}